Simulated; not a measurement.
{"formula": "Tl2BiGaO4", "space_group": "Pmn2_1", "property": "refractive index and optical absorption", "method": {"name": "r²SCAN+rVV10 by independent particles, moved to HSE06's gap, without excitons, local fields, phonons or spin–orbit coupling", "program": "dft", "known_error": "In our tests on 54 crystals with direct gaps over 1.2 eV, it missed the refractive index measured below the gap by 3% on average, while Abbe numbers were about a quarter too high, and absorption near the edge was often only half the measured."}, "notes": ["Local fields would lower the index and the absorption most for light polarised perpendicular to its layers. In our tests on four layered semiconductors, that index less the one within the layers was 0.2 to 0.6 too high, so a large birefringence may be half the real one, and a small one many times too small or of the wrong sign. If p, d or f levels of Tl and Bi form a band edge, spin–orbit coupling mixes them, which can brighten a weak or forbidden transition, though not one that parity forbids, and can shrink the spread between polarisations.", "The onsets share the error of HSE06's gap. In our tests on 150 semiconductors to which it gave 1 to 4 eV, HSE06 missed the measured gap by 0.3 eV on average, and was up to about 1 eV too narrow in ionic ones.", "Coordinates of k are in the reciprocal axes of the conventional cell.", "The remaining notes are on the crystal's structure and ground state.", "The gap in r²SCAN+rVV10 is typically 20 to 30% too narrow, by our tests.", "With spin–orbit coupling a gap in r²SCAN+rVV10 is usually too narrow, so it needn't be nearer the real one than the gap without."], "caution": "Some of these results are doubtful; see the notes after them.", "values": {"refractive_index_at_long_wavelengths": 2.33, "electronic_permittivity": 5.42, "refractive_index_at_589_nm": 2.5, "refractive_index_at_589_nm_by_polarisation": {"along a": 2.63, "along b": 2.41, "along c": 2.46}, "birefringence_at_long_wavelengths": 0.139, "birefringence_at_589_nm": 0.215, "abbe_number": null, "onset_of_direct_absorption_at_1_per_μm_eV": 2.76, "onset_above_band_gap_eV": 0.56, "onset_of_direct_absorption_at_10_per_μm_eV": 3.16, "direct_absorption_at_589_nm_per_μm": 0, "efficiency_of_an_ideal_solar_cell_0.5_μm_thick_by_direct_absorption_percent": 7.4}, "structure": {"cell": {"a": 7.617, "b": 7.716, "c": 5.149}, "sites": [["Tl", "4b", 0.2141, 0.1731, 0], ["Bi", "2a", 0, 0.6868, 0.0048], ["Ga", "2a", 0, 0.4096, 0.4824], ["O", "2a", 0, 0.4255, 0.1155], ["O", "2a", 0, 0.6424, 0.5937], ["O", "4b", 0.2038, 0.3045, 0.5761]], "relaxed_in": "r²SCAN+rVV10", "starting_structure": "a calculated one from the Alexandria database"}, "ground_state": {"method": "r²SCAN+rVV10", "program": "dft", "energy_above_hull_meV_per_atom": 76, "magnetic_order": "none"}, "notes_on_the_results": {"notes": ["Every transition is moved up by 0.50 eV, which makes the least direct gap 2.38 eV, as in HSE06. The band gap in HSE06 is 2.19 eV, and without phonons nothing is absorbed between the two.", "The transition across r²SCAN+rVV10's least direct gap, at the zone-boundary point k = (0, 0.5, 0), is forbidden or nearly so: its Kane energy 2|p|²/m is under 0.01 eV. The first transition at that point whose mean Kane energy is 1 eV or more lies 2.03 eV higher.", "Direct absorption that is under 1 per μm, but can still matter in a thick piece, begins at the least direct gap of 2.38 eV.", "Some polarisation reaches 1 per μm at 2.59 eV, and at 3.01 eV all of them do, a spread of 0.42 eV. By axis, it is first reached at 2.59 eV along a, 2.96 eV along b and 3.01 eV along c.", "Up to 9 eV, the mean ε₂, smoothed by 0.1 eV, has a peak of 7.6 at 4.9 eV.", "The mean index rises by 0.1953 from 656 to 486 nm, for an Abbe number of 7.7, which doesn't count, since the crystal absorbs at or near those wavelengths.", "Sunlight (AM1.5G) offers 10.7 mA/cm² above the band gap of 2.19 eV, of which a film 500 nm thick on a mirror, with no reflection at its front, absorbs 4.3 by direct transitions. With only the radiative loss of a perfect absorber with that gap, a film's efficiency would be 7.4%.", "Spin–orbit coupling, which is left out, narrows the least direct gap by 0.06 eV, and may move the onsets by as much."]}, "run_times": {"this_property": ["HSE06 single point with band energies (16 atoms, 45 k-points, bands at 8 k-points): 52 s on 16 vCPUs (Intel Xeon).", "r²SCAN+rVV10 single point with independent-particle optics (16 atoms, 54 k-points, 138 bands, k·p interpolation between the k-points): 1.9 min on 4 vCPUs (Intel Xeon).", "r²SCAN+rVV10 single point with independent-particle optics (16 atoms, 54 k-points, 1 k-point for the optics, 26 empty bands): 49 s on 4 vCPUs (Intel Xeon).", "Together these used 25 vCPU-minutes."]}}